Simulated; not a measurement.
{"subject": "a clean grain boundary", "material": "W (bcc)", "boundary": "Σ39 (752)[-111] symmetric tilt boundary", "method": "Plane-wave PAW DFT in our DFT code, at 0 K, without vibrations or spin–orbit coupling. The cell is a periodic bicrystal of 70 atoms, with two equivalent boundaries about 13 Å apart. r²SCAN relaxed its atoms (to 0.01 eV/Å, from a shaken start in place of the program's test for saddles) and its third vector, with the other two held at r²SCAN's bulk lattice. The boundary's energy is the bicrystal's excess over the perfect crystal, on the same k-points in the plane. The work of separation is the energy to part one boundary into two faces in the same repeat, so it has no plastic work and no larger reconstruction. The faces are as the cut leaves them, and may keep part of the boundary. r²SCAN relaxed the faces on a coarser mesh, and their energy is on the bicrystal's. The values in PBEsol and RPBE are single points on r²SCAN's structures, scaled evenly to each method's own bulk volume. The bicrystal's mesh has 80 k-points, a Gaussian smearing of 0.15 eV is extrapolated to none, and the smooth cutoff's middle is 450 eV in r²SCAN, 450 eV in PBEsol and 450 eV in RPBE. The search for lower electronic states was on for these energies.", "search": "Potentials only proposed the structures. 1,676 trials, many with annealing, varied the grains' slide and the boundary's number of atoms, in repeats of up to 2 coincidence cells. Most ran on the learned potential NEP89, and the learned potential PET-MAD ranked the best. The first two searches, which were independent, ended on the same energy. r²SCAN relaxed 5 candidates, and this is the lowest that ended soundly, or the simplest within 0.003 J/m² plus 0.7% of it. The cut is the weakest that the potential found among 55 flat and wavy ones, with the two weakest compared in r²SCAN.", "lab_check": "This sort missed its lab check, of clean boundaries in metals. The median of three of our higher-energy boundaries stood for a polycrystal. The energies were measured hot, and ours are at 0 K. Works of separation are unchecked.", "our_tests": "These are of samples from all our crystals. Of 62 boundaries searched again, about three times as long and from other seeds, 4 fell by 3 to 5% in energy and no other by over 1%. In 30, grains 1.7 times as thick changed the energy by 1.3% on average (at most 6.5%), and the excess volume by 0.03 Å (10% of its mean). Relaxing 13 again, with no symmetry and the program's own tolerances and test for saddles, left 12 within 0.5%, while one grain of the other transformed. On six, VASP's r²SCAN was within 3% of our DFT code's in the work of separation, and in the energy within 4%, or 0.003 J/m² for a twin of 0.02.", "geometry": {"relation": "The upper grain is the lower one turned by 180° about the boundary's normal.", "disorientation_deg": 32.2, "lower_grain's_directions": {"x": "[-111]", "y": "[1-34]"}, "r²SCAN_lattice_constants_A": [3.169, 3.169, 3.169], "in_series": ["symmetric tilt about [-111], at 32.2° (the tilt angle, which is 0° on (110))"]}, "boundary_energy_J_m2": {"r²SCAN": 2.73, "PBEsol": 2.636, "RPBE": 2.441}, "work_of_separation_J_m2": {"r²SCAN": 4.85, "PBEsol": 5.04, "RPBE": 4.2}, "agreement": "The methods agree on the sign of the boundary's energy, and span 11% of r²SCAN's value. The methods agree on the sign of the work of separation, and span 17% of r²SCAN's value.", "r²SCAN_plain_faces": {"about": "r²SCAN relaxed the perfect crystal's slab, 14 Å thick or more and in its smallest repeat, at the flat cut on this plane that the potential found weakest. Where the grains' planes differ, it's the mean of their two slabs. The work to those faces is the work of that cleaving less the boundary's energy.", "work_of_cleaving_the_perfect_crystal_J_m2": 7.58, "work_of_separation_to_those_faces_J_m2": 4.85}, "r²SCAN_form": {"about": "A bond joins atoms within 3.83 Å. An atom is disturbed if its nearest shells, of twelve or more atoms, lie, as a root mean square, over a tenth of the shortest bond from their places in either grain. A hole's radius is the distance from its middle to the nearest nucleus. Counts are for one boundary.", "excess_volume_A3_per_A2": 0.32, "repeat_in_coincidence_cells": 1, "repeat's_area_A2": 44.3, "the_boundary's_plane_is": "no mirror or glide plane", "disturbed_atoms_per_nm2": 29.3, "net_bonds_missing_per_nm2": 9.0, "bonds_cut_in_separation_per_nm2": 54.1, "shortest_distances_A": {"bicrystal": {"W–W": 2.47}, "bulk": {"W–W": 2.74}}, "roomiest_hole's_radius_A": {"bicrystal": 2.17, "bulk": 1.77}}, "r²SCAN_sites": {"about": "The 12 most disturbed of the boundary's unlike sites, and then the bulk's.", "columns": ["element", "height_over_the_boundary_A", "in_each_repeat", "bonds", "shortest_bond_A", "mean_bond_A", "voronoi_volume_A3", "bader_charge_e"], "rows": [["W", -0.66, 1, 12, 2.59, 2.89, 16.5, -0.17], ["W", 0.58, 1, 12, 2.54, 2.88, 16.2, -0.17], ["W", -0.6, 1, 12, 2.47, 2.83, 15.3, -0.16], ["W", 0.64, 1, 14, 2.62, 3.01, 17.3, 0.0], ["W", -1.08, 1, 15, 2.74, 3.14, 18.9, 0.07], ["W", 0.98, 1, 14, 2.7, 3.05, 18.1, 0.11], ["W", -0.95, 1, 15, 2.68, 3.07, 17.8, 0.14], ["W", -1.82, 1, 13, 2.54, 2.95, 16.6, -0.04], ["W", 1.7, 1, 14, 2.47, 3.01, 16.4, -0.04], ["W", 2.43, 1, 13, 2.62, 2.96, 17.1, -0.02], ["W", 1.77, 1, 14, 2.59, 3.04, 17.2, -0.01], ["W", -2.41, 1, 13, 2.62, 2.94, 16.9, 0.02], ["W", "bulk", null, 14, 2.74, 2.93, 15.9, 0.0]]}, "r²SCAN_other_forms": [{"repeat_in_coincidence_cells": 1, "boundary_energy_J_m2": 2.787, "excess_volume_A3_per_A2": 0.32}, {"repeat_in_coincidence_cells": 1, "boundary_energy_J_m2": 2.875, "excess_volume_A3_per_A2": 0.31}], "r²SCAN_structure": {"about": "The relaxed bicrystal, in Cartesian Å. One boundary lies at z = 12.87, and the other at about 0.", "cell": [[2.744, 0.0, 0.0], [0.0, 16.159, 0.0], [0.0, 0.0, 25.747]], "atoms": ["W 2.37 5.37 0.58", "W 0.54 14.65 0.64", "W 1.60 7.93 0.98", "W 2.69 1.22 1.70", "W 0.80 10.49 1.77", "W 1.57 3.63 2.30", "W 2.45 12.92 2.43", "W 0.67 6.13 2.97", "W 1.62 15.40 3.25", "W 2.53 8.60 3.54", "W 0.73 1.77 4.10", "W 1.61 11.08 4.27", "W 2.53 4.27 4.78", "W 0.70 13.55 5.00", "W 1.60 6.75 5.44", "W 2.54 16.04 5.78", "W 0.70 9.22 6.08", "W 1.62 2.41 6.58", "W 2.53 11.70 6.80", "W 0.71 4.89 7.28", "W 1.62 14.17 7.50", "W 2.54 7.36 7.95", "W 0.71 0.53 8.28", "W 1.60 9.83 8.59", "W 2.54 3.06 9.12", "W 0.69 12.31 9.34", "W 1.65 5.49 9.80", "W 2.54 14.77 9.95", "W 0.74 7.99 10.46", "W 1.61 1.20 10.77", "W 2.39 10.40 11.05", "W 0.73 3.63 11.79", "W 1.60 12.92 11.92", "W 2.68 6.22 12.22", "W 0.79 15.44 12.27", "W 0.37 10.79 13.45", "W 2.20 1.51 13.52", "W 1.14 8.23 13.85", "W 0.06 14.94 14.57", "W 1.94 5.66 14.64", "W 1.17 12.53 15.17", "W 0.29 3.24 15.30", "W 2.08 10.03 15.84", "W 1.12 0.76 16.12", "W 0.21 7.56 16.41", "W 2.02 14.39 16.98", "W 1.13 5.08 17.14", "W 0.22 11.88 17.65", "W 2.05 2.61 17.87", "W 1.14 9.41 18.32", "W 0.21 0.12 18.66", "W 2.04 6.94 18.96", "W 1.12 13.75 19.45", "W 0.22 4.46 19.67", "W 2.03 11.27 20.15", "W 1.12 1.99 20.38", "W 0.21 8.80 20.82", "W 2.03 15.63 21.16", "W 1.14 6.33 21.46", "W 0.20 13.10 21.99", "W 2.06 3.85 22.21", "W 1.09 10.67 22.67", "W 0.20 1.39 22.82", "W 2.00 8.17 23.34", "W 1.13 14.95 23.65", "W 0.35 5.76 23.93", "W 2.01 12.53 24.67", "W 1.14 3.24 24.79", "W 0.06 9.94 25.09", "W 1.96 0.72 25.14"]}, "run_times": ["search for the boundary's low forms, on the learned potential NEP89 (in LAMMPS) and the learned potential PET-MAD, 2 runs: 294 to 306 s each on 16 vCPUs (AMD EPYC).", "r²SCAN relaxation of the bulk, in our DFT code (1 atoms): 18 s on 16 vCPUs (AMD EPYC).", "r²SCAN relaxation of one form of the boundary, with single points of it and of the perfect crystal, in our DFT code, 4 runs (70 to 74 atoms): 393 to 526 s each on 16 vCPUs (AMD EPYC, AMD EPYC 9755, Intel Xeon).", "r²SCAN relaxation of one form of the boundary, with single points of it and of the perfect crystal, in our DFT code (146 atoms): 1,572 s on 32 vCPUs (Intel Xeon).", "r²SCAN single points of the bicrystal and the perfect crystal, in our DFT code, 3 runs (70 to 72 atoms): 560 to 969 s each on 16 vCPUs (AMD EPYC).", "search for the weakest cut, on the learned potential PET-MAD (70 atoms): 81 s on 16 vCPUs (AMD EPYC).", "r²SCAN relaxation and single point of the cleaved cell, in our DFT code, 3 runs (40 to 70 atoms): 641 to 2,538 s each on 16 vCPUs (AMD EPYC, Intel Xeon, Intel Xeon 6975P-C).", "PBEsol relaxation of the bulk, in our DFT code (1 atoms): 13 s on 16 vCPUs (AMD EPYC).", "PBEsol single points of the bicrystal and the perfect crystal, in our DFT code (70 atoms): 564 s on 16 vCPUs (Intel Xeon).", "PBEsol single point of the cleaved cell, in our DFT code (70 atoms): 688 s on 16 vCPUs (Intel Xeon).", "RPBE relaxation of the bulk, in our DFT code (1 atoms): 14 s on 16 vCPUs (AMD EPYC).", "RPBE single points of the bicrystal and the perfect crystal, in our DFT code (70 atoms): 350 s on 16 vCPUs (AMD EPYC).", "RPBE single point of the cleaved cell, in our DFT code (70 atoms): 683 s on 16 vCPUs (Intel Xeon 6975P-C).", "search for the perfect crystal's weakest flat cut, on the learned potential PET-MAD (40 atoms): 17 s on 8 vCPUs (Intel Xeon)."]}